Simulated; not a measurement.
{"formula": "ZnIn2Te4", "space_group": "I-4", "property": "an insulator's quasiparticle gap, as photoemission measures it", "method": {"name": "a repeat of G₀W₀, starting from the crystal as relaxed in r²SCAN+rVV10", "program": "VASP 6.6.1", "settings": {"start": "r²SCAN"}, "as_run": ["G₀W₀ was repeated only on a coarser k-mesh and with the smaller bases, with no estimate of the repeat's own error. The corrections for finer meshes and for the largest basis are our DFT code's in both results, and are unchecked."], "by_quantity": ["band gap, least direct gap: G₀W₀ from r²SCAN"], "the_first_calculation_in_general": "One step of many-body perturbation theory corrects a starting functional's band edges for screened exchange and correlation. Excitons, phonons and spin–orbit coupling, which usually lower absorption edges, are left out. Started from r²SCAN it averaged 0.1 eV above 24 simple solids' measured gaps, and started from HSE06 0.3, scattering by 0.2. From r²SCAN, shallow filled d levels left gaps too narrow, by 1.4 eV in CuCl and 0.5 in ZnO, probably partly because our basis is incomplete. Our DFT code calculates the quasiparticle levels. Our own scripts extrapolate them in plane waves and k-points, interpolate the corrections onto the crystal's denser bands, and for heavy atoms may estimate spin–orbit coupling from its effect in r²SCAN."}, "notes": ["VASP repeated G₀W₀ from r²SCAN on the ground state's structure, with its own PAW files, on 4 k-points. VASP also repeated the runs that extrapolate the basis, up to a cutoff of 165 eV in the screening, on a coarse mesh. The corrections for finer meshes and higher cutoffs are our DFT code's."], "caution": "Some of these results are doubtful; see the notes after them.", "values": {"band_gap_by_G₀W₀_from_r²SCAN_in_eV": 1.96, "least_direct_gap_by_G₀W₀_from_r²SCAN_in_eV": 1.96, "excess_of_the_least_direct_gap_over_the_band_gap_by_G₀W₀_from_r²SCAN_in_eV": 0}, "structure": {"cell": {"a": 6.157, "c": 12.335}, "sites": [["Zn", "2a", 0, 0, 0], ["In", "2b", 0, 0, 0.5], ["In", "2c", 0, 0.5, 0.25], ["Te", "8g", 0.2134, 0.2648, 0.8676]], "relaxed_in": "r²SCAN+rVV10", "starting_structure": "a calculated one from the Materials Project"}, "notes_on_the_results": {"notes": ["Band gap by G₀W₀: 1.96 eV with VASP's runs in place of those of our DFT code, against 1.94 from our DFT code alone.", "G₀W₀ was repeated only on a coarser k-mesh and with the smaller bases, with no estimate of the repeat's own error. The corrections for finer meshes and for the largest basis are our DFT code's in both results, and are unchecked."]}, "run_times": {"this_calculation": ["VASP, G₀W₀@r²SCAN quasiparticle energies with their ground state, 3 runs (7 atoms, 4 k-points): from 4.6 min (608 bands, 100 eV screening cutoff) to 7.1 min (1,200 bands, 165 eV screening cutoff) on 16 vCPUs, summing to 16 min."]}}